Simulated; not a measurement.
{"kind": "a ferroelectric domain wall's energy and its barrier to moving", "material": "Hf₀.₅Zr₀.₅O₂ (ordered, in planes that alternate along a)", "phase": "the polar orthorhombic phase (Pca2₁), with its long axis a, its polar and spacer layers of oxygen stacked along b, and its polar axis c. Its non-polar parent is taken as the cubic fluorite", "condition": "on its own relaxed lattice", "wall": "180° wall on (100), with the tetragonal pattern kept and the polar layers in register", "domains": "B is A under the operation (−a,b,−c) about a cation's site of the cubic fluorite. The tetragonal pattern is the oxygen columns' alternating shift along a.", "route": "As the wall moves, each oxygen stays within its own tetrahedron of cations.", "method": "Plane-wave PAW DFT at 0 K, with no applied field and no zero-point energy, in our DFT code, whose builds are named with the runs below. The main method is r²SCAN+rVV10, on whose forces the structures were relaxed. The periodic cell has 120 sites and two walls, and is 53 Å long. Its first two vectors are the single domain's, and its third was free. The two domains were joined at a plane and relaxed, from 1 start. The learned potential PET-MAD then relaxed 15 shaken or shifted copies of one wall, and DFT tried 2 of the other forms that it found. The step is a climbing elastic band of 9 images, on which one wall moves by 5.25 Å to its next like place, everywhere at once. PET-MAD relaxed 6 starting paths, and DFT 2 of them, with steps that the potential proposed. For those starts and steps, a rough term for long-range electric fields was added to the potential. All that was done again in r²SCAN and PBEsol, each from its own relaxed crystal. The values in LDA and HSE06 are single points on the main method's structures, stretched to each one's own lattice, which tend to agree better than separate relaxations would. Our DFT code's energies are on a 4×4×1 k-mesh through Γ, where the relaxations had it shifted, at a cutoff of 540 eV (510 in HSE06). Its search for lower electronic states was on for each of those points, which were closed shells, without spin. A real wall moves far more easily, by small nuclei and with the help of heat.", "numerical_checks": "In a few early wurtzites and PbTiO₃, VASP's wall energies and barriers on the same structures lay within 3% of these. In 19 walls a search three times as wide changed no energy by over 0.1%, and lowered no barrier by over 3.4 mJ/m² (7%). In short cells of 17 wurtzites and PbTiO₃ the RPA's wall energies lay 3 to 14% over r²SCAN's, and its barriers within 9%. In AgI, CuI and CuBr its energies were 25 to 290% higher, and its barriers up to 41%. In nine fluorites its energies lay within 3%, but for the Pbca wall's, which were about 10 mJ/m² (35 to 71%) lower, and its barriers were up to 54% higher. In longer cells GaN's values moved by under 1%, and the energy and barrier of PbTiO₃'s 90° wall by 1.5 and 11%.", "series": ["Domain walls in Hf₀.₅Zr₀.₅O₂ (ordered, in planes that alternate along a), on its own relaxed lattice, changing the wall", "The 180° wall on (100), with the tetragonal pattern kept and the polar layers in register, moving so that each oxygen stays within its own tetrahedron of cations, in crystals of the fluorite family on their own lattices, changing the crystal"], "lab_check": "No measured wall energy, barrier or binding energy was found for HfO₂ or ZrO₂, so these values are unchecked. Of the first twelve 180° walls calculated in Hf₀.₅Zr₀.₅O₂, the main method's lowest is the one that is locally Pbca, which is the one that has been imaged (PMC8814215). That is a weak test, since earlier calculations agree. A preprint's line scans find more La at two of HfO₂'s walls than in the domains (arXiv:2603.15041), and our mark, set beforehand, was that La paired with a vacancy binds by over 0.05 eV at more than half of the walls. It does so at four of the six that were calculated, one of them by only 0.07 eV, and the other two give no binding, since the vacancy hops. That too is weak, as it tests only a sign, and our rule for telling a hop was settled after those runs.", "wall_energy_mJ_per_m2": {"r²SCAN+rVV10": 247.3, "r²SCAN": 220.4, "PBEsol": 215.0, "LDA": 238.7, "HSE06": 194.0}, "barrier_to_one_step_mJ_per_m2": {"r²SCAN+rVV10": 102.8, "r²SCAN": 105.4, "PBEsol": 110.8, "LDA": 107.7, "HSE06": 114.5}, "agreement": "The methods agree on the sign of the wall's energy, and span 22% of the largest value. The methods agree on the sign of the barrier, and span 10% of the largest value.", "frame": "The wall lies in the xy plane, with the domain A above it and B below, and a step moves it upwards, so that B grows. From the non-polar parent, A's cations are shifted against its anions towards +x, and B's towards −x, and at a 90° wall both towards +z as well. A row is a line of atoms along x.", "in_r²SCAN+rVV10": {"single_domain": {"lattice_Å": {"a": 5.251, "b": 5.039, "c": 5.063}, "change_of_polarisation_as_the_wall_passes_by_Berry_phases_µC_per_cm2": 108.0}, "expansion_across_the_wall_pm": 2, "offset_of_A's_cation_lattice_from_B's_along_x_and_y_pm": [35, 32], "rows_across_the_wall": {"columns": "element, height above the wall (Å), shift along x (Å) from the middle of its four cations in the cubic parent", "rows": ["O -8.0 0.561", "O -8.0 0.007", "O -5.3 0.543", "O -5.3 0.007", "O -2.7 0.458", "O -2.7 0.008", "O -0.1 0.018", "O -0.1 -0.004", "O 2.6 -0.448", "O 2.6 -0.007", "O 5.2 -0.542", "O 5.2 -0.007", "O 7.8 -0.561", "O 7.8 -0.007"]}, "bonds_and_charges": {"about": "An ion's neighbours are the counter-ions within 1.27 times the mean of its three shortest bonds.", "in_a_domain": {"O": {"least_and_most_Bader_charge": [-1.36, -1.34]}, "Hf": {"ions_by_number_of_neighbours": {"7": 2}, "shortest_mean_longest_bond_Å": [2.029, 2.144, 2.231], "least_and_most_Bader_charge": [2.73, 2.73]}, "Zr": {"ions_by_number_of_neighbours": {"7": 2}, "shortest_mean_longest_bond_Å": [2.036, 2.159, 2.251], "least_and_most_Bader_charge": [2.69, 2.69]}}, "within_2.9_Å_of_the_wall": {"O": {"least_and_most_Bader_charge": [-1.37, -1.34]}, "Hf": {"ions_by_number_of_neighbours": {"7": 2}, "shortest_mean_longest_bond_Å": [2.027, 2.14, 2.286], "least_and_most_Bader_charge": [2.73, 2.73]}, "Zr": {"ions_by_number_of_neighbours": {"7": 2}, "shortest_mean_longest_bond_Å": [2.028, 2.154, 2.3], "least_and_most_Bader_charge": [2.69, 2.69]}}, "the_same_at_the_top_of_the_step": {"Zr": {"ions_by_number_of_neighbours": {"7": 4}, "shortest_mean_longest_bond_Å": [2.034, 2.16, 2.304], "least_and_most_Bader_charge": [2.69, 2.7]}, "O": {"least_and_most_Bader_charge": [-1.36, -1.35]}, "Hf": {"ions_by_number_of_neighbours": {"6": 1, "8": 1}, "shortest_mean_longest_bond_Å": [2.015, 2.158, 2.335], "least_and_most_Bader_charge": [2.71, 2.75]}}}, "step": {"wall's_area_in_the_cell_Å2": 25.5, "images'_energies_meV": [0, 11, 67, 115, 54, 164, 75, 18, 8, 8, 0], "share_of_the_step's_dipole_by_formal_charges": [0.0, 0.03, 0.11, 0.28, 0.49, 0.77, 0.95, 1.0, 1.01, 0.98, 1.0], "furthest_move": "O, by 1.07 Å"}}, "in_r²SCAN": {"lattice_Å": {"a": 5.266, "b": 5.051, "c": 5.078}, "change_of_polarisation_as_the_wall_passes_by_Berry_phases_µC_per_cm2": 103.9}, "in_PBEsol": {"lattice_Å": {"a": 5.242, "b": 5.034, "c": 5.056}, "change_of_polarisation_as_the_wall_passes_by_Berry_phases_µC_per_cm2": 109.0}, "band_edges": {"about": "On the k-mesh, with the potentials lined up in the middles of the domains.", "r²SCAN+rVV10": {"gap_of_a_single_domain_eV": 4.607, "gap_of_the_cell_with_walls_eV": 4.479, "shifts_of_its_valence_and_conduction_edges_eV": [0.04, -0.09]}, "HSE06": {"gap_of_a_single_domain_eV": 5.734, "gap_of_the_cell_with_walls_eV": 5.637, "shifts_of_its_valence_and_conduction_edges_eV": [0.04, -0.06]}}, "structure_in_r²SCAN+rVV10": {"about": "The atoms within 5.5 Å of the plane where the domains were joined, in Å.", "cell": [[5.063, 0.0, 0.0], [0.0, 5.039, 0.0], [0.0, 0.63, 52.557]], "atoms": ["O 1.071 3.835 -5.368", "O 3.606 3.819 -5.153", "O 1.613 1.475 -4.676", "Zr -0.199 2.446 -4.099", "Zr 2.321 -0.208 -3.782", "O 1.072 3.474 -2.734", "O 3.609 3.436 -2.488", "O 1.479 0.874 -2.102", "O 4.102 0.780 -3.203", "Hf -0.175 -0.239 -1.475", "Hf 2.320 2.468 -1.149", "O 1.231 3.935 -0.133", "O 3.780 3.689 0.116", "O 1.310 1.473 0.484", "O 3.746 1.121 -0.498", "Zr 0.131 2.797 1.470", "Zr 2.702 0.106 1.157", "O 1.412 4.149 2.507", "O 3.951 4.141 2.755", "O 0.949 1.744 3.205", "O 3.533 1.717 2.113", "Hf 0.158 0.103 4.106", "Hf 2.700 2.775 3.779", "O 1.423 3.767 5.134", "O 3.954 3.771 5.351", "O 3.437 1.114 4.676"]}, "run_times": ["r²SCAN+rVV10 relaxation of the unit cell in our DFT code, with starts or steps proposed by the learned potential PET-MAD, and its Berry phases (12 atoms): 67 s on 8 vCPUs (AMD EPYC).", "r²SCAN+rVV10 relaxations and elastic bands of a clean wall in our DFT code, with starts or steps proposed by the learned potential PET-MAD and a rough term for long-range fields (120 atoms): 6,682 s on 16 vCPUs (Intel Xeon).", "r²SCAN+rVV10 single points in our DFT code, with a search for lower electronic states (120 atoms): 688 s on 16 vCPUs (AMD EPYC).", "LDA relaxation of the unit cell in our DFT code, with starts or steps proposed by the learned potential PET-MAD, and its Berry phases (12 atoms): 161 s on 8 vCPUs (Intel Xeon).", "LDA single points in our DFT code, with a search for lower electronic states (120 atoms): 363 s on 16 vCPUs (Intel Xeon).", "HSE06 relaxation of the unit cell in our DFT code, with starts or steps proposed by the learned potential PET-MAD (12 atoms): 289 s on 8 vCPUs (Intel Xeon).", "HSE06 single points in our DFT code, with a search for lower electronic states (120 atoms): 5,033 s on 32 vCPUs (Intel Xeon).", "r²SCAN relaxation of the unit cell in our DFT code, with starts or steps proposed by the learned potential PET-MAD, and its Berry phases (12 atoms): 382 s on 8 vCPUs (Intel Xeon).", "r²SCAN relaxations and elastic bands of a clean wall in our DFT code, with starts or steps proposed by the learned potential PET-MAD and a rough term for long-range fields (120 atoms): 6,120 s on 16 vCPUs (Intel Xeon).", "r²SCAN single points in our DFT code, with a search for lower electronic states (120 atoms): 1,840 s on 16 vCPUs (Intel Xeon).", "PBEsol relaxation of the unit cell in our DFT code, with starts or steps proposed by the learned potential PET-MAD, and its Berry phases (12 atoms): 91 s on 8 vCPUs (AMD EPYC).", "PBEsol relaxations and elastic bands of a clean wall in our DFT code, with starts or steps proposed by the learned potential PET-MAD and a rough term for long-range fields (120 atoms): 4,323 s on 16 vCPUs (AMD EPYC).", "PBEsol elastic band in our DFT code, repeated with more images, with starts or steps proposed by the learned potential PET-MAD, 2 runs (120 atoms): 2,356 to 4,636 s each on 16 vCPUs (AMD EPYC, Intel Xeon).", "PBEsol single points in our DFT code, with a search for lower electronic states (120 atoms): 173 s on 16 vCPUs (AMD EPYC)."]}